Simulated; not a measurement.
{"formula": "Sr2ZnSi2O7", "space_group": "P-42_1m", "property": "electric field gradients and quadrupole couplings", "method": {"name": "r²SCAN", "program": "dft", "known_error": "In our tests on 74 crystals, 83 quadrupole couplings of various elements lay typically 10% from the measured ones, and within 25% four times in five, though small ones can be far off."}, "notes": ["The gradients are for atoms at rest. Vzz is the tensor's principal value of largest size. A coupling is the size of eQVzz/h, for the isotope's tabulated quadrupole moment Q (Stone, IAEA, INDC(NDS)-0833, 2021). A site's number counts its element's sites in the structure's order.", "The remaining notes are on the crystal's structure and ground state.", "The gap in r²SCAN is typically 20 to 30% too narrow, by our tests."], "caution": "Some of these results are doubtful; see the notes after them.", "values": {"sites": {"Sr": {"Vzz_1e21_V_per_m2": -5.44, "asymmetry": 0.02, "isotope": "87Sr", "quadrupole_coupling_size_MHz": 40.1, "highest_NQR_line_MHz": 6.68}, "Zn": {"Vzz_1e21_V_per_m2": 3.86, "asymmetry": 0.0, "Vzz_axis": "along c", "isotope": "67Zn", "quadrupole_coupling_size_MHz": 11.4, "highest_NQR_line_MHz": 3.41}, "Si": {"Vzz_1e21_V_per_m2": 3.56, "asymmetry": 0.81}, "O1": {"Vzz_1e21_V_per_m2": 6.71, "asymmetry": 0.33, "isotope": "17O", "quadrupole_coupling_size_MHz": 4.15, "highest_NQR_line_MHz": 1.22}, "O2": {"Vzz_1e21_V_per_m2": 3.95, "asymmetry": 0.03, "isotope": "17O", "quadrupole_coupling_size_MHz": 2.45, "highest_NQR_line_MHz": 0.734}, "O3": {"Vzz_1e21_V_per_m2": 4.66, "asymmetry": 0.62, "isotope": "17O", "quadrupole_coupling_size_MHz": 2.89, "highest_NQR_line_MHz": 0.813}}}, "structure": {"cell": {"a": 8.003, "c": 5.169}, "sites": [["Sr", "4e", 0.1655, 0.6655, 0.493], ["Zn", "2a", 0, 0, 0], ["Si", "4e", 0.3612, 0.8612, 0.0528], ["O", "2c", 0, 0.5, 0.8395], ["O", "4e", 0.3603, 0.8603, 0.7432], ["O", "8f", 0.0799, 0.1903, 0.8012]], "relaxed_in": "r²SCAN", "starting_structure": "a calculated one from the Materials Project"}, "ground_state": {"method": "r²SCAN", "program": "dft", "energy_above_hull_meV_per_atom": 0, "magnetic_order": "none"}, "notes_on_the_results": {"notes": ["Where the asymmetry is near 1, Vzz's sign and axis say little."]}, "run_times": {"this_property": ["r²SCAN single point with electric field gradients (24 atoms, 175 k-points): 22 s on 4 vCPUs (AMD EPYC)."]}}